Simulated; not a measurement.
{"formula": "Mg12RhZn6", "space_group": "R-3", "property": "plasma frequency and Fermi velocity", "method": {"name": "r²SCAN", "program": "The DFT code and BoltzTraP2 26.3.1", "known_error": "In our tests on 28 metals, its plasma frequencies missed the measured ones by 13% in the median and were mostly too high, most of all in the magnets Fe and FeSn, at 1.7 and 2.6 times the measured."}, "notes": ["BoltzTraP2 interpolated the bands from 2256 irreducible k-points. The sums over the Fermi surface are at 300 K, without spin–orbit coupling. The plasma frequency is Drude's, unscreened. All electrons are taken to have one mean free path λ, which isn't calculated. Correlations that make electrons heavier are left out."], "values": {"plasma_frequency_eV": 4.38, "rms_fermi_velocity_1e5_m_per_s": 6.68, "resistivity_times_mean_free_path_1e-16_ohm_m2": 18.6, "lowest_plasma_frequency_eV": 4.01, "highest_plasma_frequency_eV": 5.04, "resistivity_times_mean_free_path_along_best_axis_1e-16_ohm_m2": 14.8, "resistivity_times_mean_free_path_along_worst_axis_1e-16_ohm_m2": 21.4}, "structure": {"cell": {"a": 9.822, "c": 12.711}, "sites": [["Mg", "18f", 0.0238, 0.1836, 0.8265], ["Mg", "18f", 0.058, 0.8474, 0.4081], ["Rh", "3a", 0, 0, 0], ["Zn", "18f", 0.0387, 0.4353, 0.7042]], "relaxed_in": "r²SCAN", "starting_structure": "a calculated one from the Alexandria database"}, "ground_state": {"method": "r²SCAN", "program": "dft", "energy_above_hull_meV_per_atom": 47, "magnetic_order": "none"}, "notes_on_the_results": {"notes": ["The plasma frequency is 4.01 eV in the ab plane and 5.04 along c, with a root mean square of 4.38. On their own k-mesh, these sums have 0.31 states per eV and atom at the Fermi level.", "The resistivity times λ is 21.4 × 10⁻¹⁶ Ω m² in the ab plane and 14.8 along c, with a harmonic mean of 18.6."]}, "run_times": {"this_property": ["r²SCAN single point with band energies, 10 runs (19 atoms, 128 k-points): from 20 s (bands at 320 k-points) to 55 s (bands at 342 k-points) on 16 vCPUs, summing to 5.8 min.", "BoltzTraP2, band interpolation and Boltzmann transport, 5 runs (19 atoms): from 4 s (7 bands, 46 irreducible k-points) to 31 s (8 bands, 2,256 irreducible k-points) on 4 vCPUs (AMD EPYC), summing to 54 s.", "Together these used 97 vCPU-minutes."]}}